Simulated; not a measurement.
{"formula": "CsSmGeS4", "space_group": "P2_12_12_1", "property": "electric field gradients and quadrupole couplings", "method": {"name": "r²SCAN+rVV10", "program": "our DFT code", "known_error": "In our tests on 74 crystals, 83 quadrupole couplings of various elements lay typically 10% from the measured ones, and within 25% four times in five, though small ones can be far off."}, "notes": ["The gradients are for atoms at rest. Vzz is the tensor's principal value of largest size. A coupling is the size of eQVzz/h, for the isotope's tabulated quadrupole moment Q (Stone, IAEA, INDC(NDS)-0833, 2021). A site's number counts its element's sites in the structure's order.", "Any hyperfine field from the 4f moments of Sm is left out.", "The remaining notes are on the crystal's structure and ground state.", "Sm is calculated as trivalent, with its 4f electrons held in the core, so their moment and levels are left out. Its PAW file is pslibrary's, regenerated with an added f projector that was set by agreement with VASP.", "Sm's empty 4f level may really lie below the conduction band, and narrow the gap.", "The gap in r²SCAN+rVV10 is usually too narrow, unless a real 4f level lies inside it."], "values": {"sites": {"Cs": {"Vzz_1e21_V_per_m2": 6.55, "asymmetry": 0.29, "isotope": "133Cs", "quadrupole_coupling_size_MHz": 0.543, "highest_NQR_line_MHz": 0.115}, "Sm": {"Vzz_1e21_V_per_m2": null}, "Ge": {"Vzz_1e21_V_per_m2": -2.94, "asymmetry": 0.7, "isotope": "73Ge", "quadrupole_coupling_size_MHz": 13.9, "highest_NQR_line_MHz": 2.22}, "S1": {"Vzz_1e21_V_per_m2": 14.8, "asymmetry": 0.27, "Vzz_axis": "towards a neighbouring Ge", "isotope": "33S", "quadrupole_coupling_size_MHz": 24.8, "highest_NQR_line_MHz": 12.5}, "S2": {"Vzz_1e21_V_per_m2": 12.3, "asymmetry": 0.13, "Vzz_axis": "towards a neighbouring Ge", "isotope": "33S", "quadrupole_coupling_size_MHz": 20.6, "highest_NQR_line_MHz": 10.4}, "S3": {"Vzz_1e21_V_per_m2": 12.9, "asymmetry": 0.08, "Vzz_axis": "towards a neighbouring Ge", "isotope": "33S", "quadrupole_coupling_size_MHz": 21.6, "highest_NQR_line_MHz": 10.8}, "S4": {"Vzz_1e21_V_per_m2": 12.2, "asymmetry": 0.26, "Vzz_axis": "towards a neighbouring Ge", "isotope": "33S", "quadrupole_coupling_size_MHz": 20.5, "highest_NQR_line_MHz": 10.4}}}, "structure": {"cell": {"a": 6.478, "b": 6.766, "c": 17.681}, "sites": [["Cs", "4a", 0.0069, 0.0087, 0.0314], ["Sm", "4a", 0.2067, 0.0168, 0.7729], ["Ge", "4a", 0.2094, 0.5175, 0.1647], ["S", "4a", 0.0596, 0.0144, 0.4095], ["S", "4a", 0.0613, 0.2443, 0.6447], ["S", "4a", 0.0995, 0.7527, 0.6525], ["S", "4a", 0.106, 0.5763, 0.2818]], "relaxed_in": "r²SCAN+rVV10", "starting_structure": "a calculated one from the Materials Project"}, "ground_state": {"method": "r²SCAN+rVV10", "program": "our DFT code", "energy_above_hull_meV_per_atom": 0, "magnetic_order_without_4f_moments": "none"}, "notes_on_the_results": {"notes": ["In 10²¹ V/m², Vzz comes out as −7.31 (asymmetry 0.53) at Sm. That isn't given as a value, since the 4f electrons are frozen as a round shell, which leaves out their own gradient.", "By Löwdin's projections, S1's p orbital along the axis of Vzz holds 1.29 electrons, and the two across it 1.69 each on average; S2's p orbital along the axis of Vzz holds 1.33 electrons, and the two across it 1.66 each on average; S3's p orbital along the axis of Vzz holds 1.32 electrons, and the two across it 1.66 each on average. These counts move charge from anions to cations, so they compare only between sites with like neighbours, and to about 0.03 electron. In our tests such counts followed large changes of a gradient, but not always those of about 10%."]}, "run_times": {"this_property": ["Our DFT code, r²SCAN+rVV10 single point with electric field gradients (28 atoms, 60 k-points): 38 s on 16 vCPUs (AMD EPYC).", "Our DFT code, r²SCAN+rVV10 single point (28 atoms, 60 k-points): 42 s on 16 vCPUs (AMD EPYC).", "Together these used 21 vCPU-minutes."]}}